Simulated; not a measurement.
{"formula": "BaZrWO6", "space_group": "P-31c", "property": "band gap under pressure", "method": {"name": "r²SCAN, from cells of slightly less and more volume with the shape and atoms relaxed, at 0 K", "program": "dft", "known_error": "In our tests of r²SCAN on nine mostly stiff crystals without moments, the gap's dE/d ln V was on average 1.0 eV from the measured one and its dE/dP 7 meV per GPa, though a soft crystal's error per GPa can be many times that."}, "notes": ["The slopes leave out spin–orbit coupling, which can change them.", "The remaining notes are on the crystal's structure and ground state.", "In a wide-gap oxide of Ti, V, Nb, Ta, Mo or W, the gap in r²SCAN is typically 0 to 15% below the measured edge of absorption, by our tests."], "caution": "Some of these results are doubtful; see the notes after them.", "values": {"gap_slope_with_pressure_meV_per_GPa": 6.5, "gap_slope_with_log_volume_eV": -0.51, "least_direct_gap_slope_with_log_volume_eV": -0.51, "hydrostatic_bulk_modulus_GPa": 78.7}, "structure": {"cell": {"a": 5.416, "c": 11.268}, "sites": [["Ba", "2b", 0, 0, 0], ["Zr", "2c", "1/3", "2/3", 0.25], ["W", "2d", "2/3", "1/3", 0.25], ["O", "12i", 0.0226, 0.4018, 0.6517]], "relaxed_in": "r²SCAN", "starting_structure": "a calculated one from the Alexandria database"}, "ground_state": {"method": "r²SCAN", "program": "dft", "energy_above_hull_meV_per_atom": 91, "band_gap_eV": 3.84, "band_gap_with_spin_orbit_eV": 3.76, "magnetic_order": "none"}, "notes_on_the_results": {"notes": ["With 2% less and more volume (steps of 0.02 in ln V), and the shape and atoms relaxed, the pressure changes by +1.65 and −1.50 GPa, which is a bulk modulus of 78.7 GPa. Each 1% of volume changes a by 0.13% and c by 0.74%.", "The r²SCAN gap changes by +10 meV when squeezed and by −11 meV when stretched, so dE/d ln V is −0.51 eV and dE/dP is 6.5 meV per GPa.", "The gap stays direct, so the least direct gap has nearly the same slope.", "A slope of under 1 eV in the volume is within the method's error, so even its sign is unsure."]}, "run_times": {"this_property": ["r²SCAN relaxation in a fixed cell, 5 runs (18 atoms, 196 k-points): from 7 s (1 step) to 14 s (4 steps) on 16 vCPUs (AMD EPYC), summing to 52 s.", "r²SCAN single point with band energies, 3 runs (18 atoms, 48 k-points, bands at 30 k-points): 13 to 17 s each on 4 vCPUs (AMD EPYC), summing to 47 s.", "Together these used 17 vCPU-minutes."]}}